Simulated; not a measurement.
{"material": "amorphous B₀.₉Zn₀.₁O₁.₄₅ on Si", "family": "amorphous insulators on silicon, germanium and other cubic channels", "design": {"channel": "Si", "host": "B", "guest": "Zn", "share": 0.1, "nitrogen": 0}, "what": "one periodic stack of amorphous B₀.₉Zn₀.₁O₁.₄₅ and Si(001), with two interfaces", "formula": "Zn6B54O103Si88", "method": "A stack is periodic, with two abrupt interfaces on Si(001), and has no native oxide, interlayer, hydrogen or fixed charge. The insulator has just enough extra anions to take the electrons of the faces' cut bonds. The insulator was melted and quenched between the faces by the learned potential PET-MAD, with every mass set to 25 u, under restraints that keep the channel whole, its back bonds free of anions, the anions apart and the film unpolarised. Then r²SCAN relaxed it for up to about eight steps at one k-point, with the channel's inner planes held, and lined up the two sides by the potentials at their atoms. The insulator's edges are medians over 6 cells of the glass alone, which PET-MAD quenched and r²SCAN relaxed. They are from PBE0 with 1/ε∞ of exact exchange, in one snapshot of PET-MAD's zero-point and 300 K vibrations. The channel's edges are HSE06's at r²SCAN's lattice, with the valence edge raised as spin–orbit coupling raises r²SCAN's. The code is our DFT code, but for the channel's lattice and spin–orbit shift and the glass's ε∞, which are VASP's.", "check_against_measurements": {"summary": "This method failed its check, against internal photoemission from one group on 12 channels and photoemission from seven groups on silicon. Between channels, a change in the insulator's conduction edge over the channel's valence edge was 0.68 eV off (root mean square), where 0.5 was allowed and predicting no change gives 0.70. A change of insulator was 0.69 eV off for electrons, against 0.64, and 0.87 for holes, against 0.92. Without silica, both were about twice as far off as predicting no change. Against internal photoemission, the conduction edges of insulators other than silica lay 0.5 eV too low on silicon, on average, and 0.5 eV too high on germanium. Barriers for holes were 0.7 eV too high on average, and Al₂O₃'s and HfO₂'s on silicon 0.9 to 2.3 eV too high. Nine of the alloy channels weren't compared, SiGe among them. The channel's gap, which the barrier for electrons subtracts, is unchecked, as are the density, the permittivity and the bonds.", "properties": {}}, "caveats": ["The potential feels no long-range field, and it sets where the ions near the interface end up, and so the interface's dipole. Melting eight pairs again in r²SCAN moved their mean barriers by up to 0.7 eV, and the standard errors leave that out.", "A stack has a gap if r²SCAN gives it over 0.3 eV at its one k-point. The others are averaged in, and the mean is unsound if they are the majority.", "By our own rule, a cell is partly crystallised if its cations' strongest Bragg peak is over half a perfect crystal's. Glassy ones have 0.15 to 0.4 of it, and some lie between.", "The hybrid's gaps of these glasses can miss those of real films by about 2 eV either way. Silica's is 9.9 eV against a measured 8.9 (Afanas'ev and Stesmans, 2000)."], "this_stack": {"electron_barrier_ev": 2.741, "hole_barrier_ev": 5.454, "r2scan_gap_at_one_k_point_ev": 1.318}, "mean_of_all_stacks": {"electron_barrier_ev": 3.129, "hole_barrier_ev": 5.066, "percent_with_a_gap": 90.0}, "partly_crystallised": false, "strongest_bragg_peak_of_the_cations": 0.154, "mean_atom_of_the_channel_faces": {"bonds_to_insulator_anions": 2.0, "bonds_to_insulator_cations": 0.0, "bonds_along_the_face": 0.0, "share_with_under_four_bonds": 0.0}, "largest_force_left_ev_angstrom": 0.265, "quench_ps": 14.1, "structure_from_learned_potential": {"lattice_angstrom": [[10.88, 0.0, 0.0], [0.0, 10.88, 0.0], [0.0, 0.0, 36.129]], "sites_fractional": [["Si", 0.9847, 0.9813, 0.3731], ["Si", 0.2617, 0.2594, 0.3757], ["Si", 0.9725, 0.4655, 0.3742], ["Si", 0.2824, 0.7688, 0.3774], ["Si", 0.4869, 0.9785, 0.3751], ["Si", 0.7721, 0.2575, 0.3704], ["Si", 0.4746, 0.4613, 0.3768], ["Si", 0.7742, 0.7783, 0.3734], ["Si", 0.1239, 0.3708, 0.3383], ["Si", 0.3751, 0.1211, 0.3392], ["Si", 0.1313, 0.8684, 0.3399], ["Si", 0.3799, 0.6188, 0.3409], ["Si", 0.6231, 0.3695, 0.3381], ["Si", 0.8828, 0.1214, 0.3345], ["Si", 0.6275, 0.876, 0.337], ["Si", 0.8734, 0.621, 0.3394], ["Si", 0.004, 0.2503, 0.2992], ["Si", 0.2485, 0.9986, 0.3015], ["Si", 0.0016, 0.7463, 0.302], ["Si", 0.249, 0.5016, 0.3021], ["Si", 0.4984, 0.246, 0.3009], ["Si", 0.7493, 0.001, 0.2996], ["Si", 0.5009, 0.746, 0.3016], ["Si", 0.746, 0.5006, 0.3013], ["Si", 0.125, 0.125, 0.2635], ["Si", 0.375, 0.375, 0.2635], ["Si", 0.125, 0.625, 0.2635], ["Si", 0.375, 0.875, 0.2635], ["Si", 0.625, 0.125, 0.2635], ["Si", 0.875, 0.375, 0.2635], ["Si", 0.625, 0.625, 0.2635], ["Si", 0.875, 0.875, 0.2635], ["Si", 0.0, 0.0, 0.2259], ["Si", 0.25, 0.25, 0.2259], ["Si", 0.0, 0.5, 0.2259], ["Si", 0.25, 0.75, 0.2259], ["Si", 0.5, 0.0, 0.2259], ["Si", 0.75, 0.25, 0.2259], ["Si", 0.5, 0.5, 0.2259], ["Si", 0.75, 0.75, 0.2259], ["Si", 0.125, 0.375, 0.1882], ["Si", 0.375, 0.125, 0.1882], ["Si", 0.125, 0.875, 0.1882], ["Si", 0.375, 0.625, 0.1882], ["Si", 0.625, 0.375, 0.1882], ["Si", 0.875, 0.125, 0.1882], ["Si", 0.625, 0.875, 0.1882], ["Si", 0.875, 0.625, 0.1882], ["Si", 0.0, 0.25, 0.1506], ["Si", 0.25, 0.0, 0.1506], ["Si", 0.0, 0.75, 0.1506], ["Si", 0.25, 0.5, 0.1506], ["Si", 0.5, 0.25, 0.1506], ["Si", 0.75, 0.0, 0.1506], ["Si", 0.5, 0.75, 0.1506], ["Si", 0.75, 0.5, 0.1506], ["Si", 0.125, 0.125, 0.1129], ["Si", 0.375, 0.375, 0.1129], ["Si", 0.125, 0.625, 0.1129], ["Si", 0.375, 0.875, 0.1129], ["Si", 0.625, 0.125, 0.1129], ["Si", 0.875, 0.375, 0.1129], ["Si", 0.625, 0.625, 0.1129], ["Si", 0.875, 0.875, 0.1129], ["Si", 0.9974, 0.9995, 0.075], ["Si", 0.2497, 0.2534, 0.0751], ["Si", 0.9986, 0.5026, 0.0762], ["Si", 0.2512, 0.7512, 0.0735], ["Si", 0.4954, 0.005, 0.0744], ["Si", 0.7506, 0.2504, 0.0752], ["Si", 0.4962, 0.5047, 0.0729], ["Si", 0.7469, 0.7528, 0.0739], ["Si", 0.1257, 0.3808, 0.0388], ["Si", 0.3746, 0.1366, 0.036], ["Si", 0.1217, 0.8778, 0.0371], ["Si", 0.3746, 0.6317, 0.0321], ["Si", 0.6271, 0.3781, 0.0377], ["Si", 0.8761, 0.1245, 0.0368], ["Si", 0.6186, 0.8799, 0.0366], ["Si", 0.8761, 0.6263, 0.0378], ["Si", 0.9855, 0.2721, 0.0018], ["Si", 0.2481, 0.0062, 0.0009], ["Si", 0.0202, 0.7282, 0.9999], ["Si", 0.2231, 0.5205, 0.9978], ["Si", 0.5255, 0.2397, 0.9982], ["Si", 0.7249, 0.0244, 0.0007], ["Si", 0.5099, 0.755, 0.9937], ["Si", 0.7787, 0.4753, 0.0014], ["O", 0.5462, 0.0297, 0.4138], ["O", 0.863, 0.4774, 0.7217], ["O", 0.83, 0.863, 0.5948], ["O", 0.4979, 0.3097, 0.9588], ["O", 0.2125, 0.0796, 0.7307], ["O", 0.3845, 0.8751, 0.3866], ["B", 0.4419, 0.2883, 0.8156], ["B", 0.8888, 0.1389, 0.6473], ["Zn", 0.6328, 0.5437, 0.8803], ["O", 0.4791, 0.799, 0.9506], ["O", 0.7604, 0.668, 0.7302], ["B", 0.3521, 0.7685, 0.6495], ["O", 0.1866, 0.6615, 0.8817], ["O", 0.7179, 0.767, 0.5464], ["O", 0.0592, 0.6859, 0.454], ["O", 0.1177, 0.622, 0.9871], ["O", 0.5558, 0.6909, 0.7097], ["Zn", 0.391, 0.8829, 0.8041], ["B", 0.7551, 0.4232, 0.7112], ["O", 0.0409, 0.5239, 0.4106], ["O", 0.952, 0.1944, 0.8466], ["B", 0.5583, 0.4499, 0.4492], ["O", 0.8754, 0.366, 0.9925], ["O", 0.2393, 0.0721, 0.6145], ["O", 0.6969, 0.6702, 0.4735], ["Zn", 0.6243, 0.9939, 0.8324], ["O", 0.3352, 0.9029, 0.9829], ["B", 0.4204, 0.9899, 0.8867], ["O", 0.3737, 0.9695, 0.9205], ["O", 0.8474, 0.2711, 0.5556], ["B", 0.7437, 0.1941, 0.9013], ["O", 0.7191, 0.8427, 0.8169], ["O", 0.5337, 0.7329, 0.5824], ["O", 0.2013, 0.46, 0.5542], ["Zn", 0.1342, 0.9666, 0.7664], ["O", 0.6163, 0.6828, 0.8497], ["B", 0.3613, 0.8673, 0.9454], ["O", 0.4569, 0.1659, 0.7487], ["O", 0.5379, 0.9492, 0.8771], ["B", 0.2203, 0.1976, 0.6161], ["B", 0.3874, 0.6567, 0.8446], ["B", 0.1075, 0.1293, 0.4298], ["B", 0.9984, 0.1289, 0.4922], ["O", 0.3972, 0.5307, 0.8444], ["O", 0.8149, 0.6471, 0.8277], ["O", 0.9563, 0.7844, 0.9631], ["O", 0.6741, 0.6691, 0.9195], ["B", 0.9884, 0.6077, 0.4342], ["O", 0.5463, 0.5145, 0.4808], ["B", 0.6808, 0.6192, 0.9534], ["B", 0.0642, 0.6667, 0.8761], ["B", 0.3672, 0.4289, 0.8645], ["O", 0.8848, 0.2256, 0.6193], ["O", 0.9612, 0.7733, 0.7956], ["B", 0.4345, 0.6621, 0.704], ["B", 0.2775, 0.0659, 0.7031], ["O", 0.9043, 0.2286, 0.7455], ["O", 0.202, 0.2612, 0.5836], ["O", 0.3542, 0.0485, 0.8597], ["O", 0.3654, 0.5989, 0.5659], ["B", 0.2479, 0.5778, 0.5546], ["O", 0.3689, 0.3346, 0.7184], ["O", 0.5174, 0.9894, 0.7854], ["O", 0.8801, 0.8796, 0.3849], ["O", 0.1811, 0.0837, 0.968], ["O", 0.5923, 0.3294, 0.4496], ["O", 0.9805, 0.0305, 0.5146], ["B", 0.2696, 0.3807, 0.9291], ["O", 0.3784, 0.72, 0.8136], ["B", 0.8293, 0.1686, 0.8442], ["O", 0.8706, 0.3602, 0.3865], ["O", 0.65, 0.4925, 0.7077], ["O", 0.0454, 0.2477, 0.9608], ["B", 0.5993, 0.7299, 0.5502], ["B", 0.0579, 0.176, 0.8275], ["O", 0.4031, 0.3184, 0.8498], ["B", 0.2138, 0.3854, 0.6504], ["O", 0.8152, 0.0705, 0.5778], ["O", 0.81, 0.0875, 0.9066], ["Zn", 0.5588, 0.786, 0.899], ["O", 0.2481, 0.7325, 0.4816], ["O", 0.5337, 0.5064, 0.416], ["O", 0.2444, 0.9859, 0.8079], ["O", 0.3368, 0.0415, 0.6732], ["O", 0.9817, 0.7022, 0.9022], ["O", 0.3636, 0.7512, 0.6865], ["O", 0.7518, 0.2406, 0.8662], ["O", 0.3663, 0.3615, 0.3875], ["O", 0.7811, 0.0787, 0.8226], ["B", 0.2788, 0.7204, 0.9002], ["O", 0.5428, 0.6826, 0.5197], ["B", 0.9326, 0.6825, 0.8218], ["B", 0.2908, 0.9939, 0.6396], ["B", 0.9436, 0.7918, 0.9258], ["O", 0.6238, 0.6586, 0.9852], ["O", 0.7768, 0.9688, 0.962], ["B", 0.8239, 0.9854, 0.9276], ["O", 0.8639, 0.6117, 0.4356], ["O", 0.9157, 0.2239, 0.4938], ["O", 0.1771, 0.6732, 0.5417], ["O", 0.1141, 0.8074, 0.7482], ["O", 0.917, 0.8343, 0.5347], ["O", 0.9587, 0.0233, 0.7638], ["B", 0.8389, 0.9824, 0.6044], ["B", 0.0233, 0.7426, 0.7611], ["O", 0.5627, 0.4167, 0.9047], ["O", 0.3917, 0.5529, 0.7171], ["O", 0.1615, 0.1444, 0.8467], ["O", 0.122, 0.8665, 0.5146], ["B", 0.1935, 0.3883, 0.585], ["O", 0.1956, 0.1976, 0.4117], ["B", 0.8205, 0.8239, 0.5588], ["O", 0.6531, 0.1308, 0.4624], ["O", 0.2441, 0.4555, 0.6797], ["B", 0.7567, 0.6744, 0.4411], ["O", 0.3851, 0.6762, 0.6262], ["O", 0.5134, 0.1837, 0.8121], ["B", 0.4125, 0.2857, 0.7503], ["O", 0.0355, 0.0473, 0.4106], ["O", 0.3026, 0.8731, 0.6328], ["B", 0.1815, 0.7562, 0.514], ["O", 0.887, 0.892, 0.9103], ["O", 0.7072, 0.7374, 0.4119], ["B", 0.4962, 0.1113, 0.781], ["B", 0.8486, 0.1905, 0.5843], ["B", 0.6543, 0.2516, 0.4734], ["O", 0.7091, 0.1666, 0.4004], ["O", 0.7523, 0.5173, 0.9584], ["B", 0.6348, 0.109, 0.4254], ["B", 0.58, 0.3277, 0.9293], ["B", 0.8666, 0.598, 0.7326], ["O", 0.757, 0.3017, 0.7024], ["O", 0.3903, 0.7156, 0.8807], ["O", 0.2635, 0.4565, 0.9594], ["O", 0.6175, 0.1236, 0.9913], ["O", 0.0601, 0.1935, 0.7899], ["O", 0.2407, 0.2577, 0.9318], ["B", 0.9712, 0.1481, 0.7659], ["O", 0.9164, 0.1677, 0.6829], ["O", 0.6741, 0.2423, 0.9282], ["B", 0.4262, 0.6717, 0.5906], ["O", 0.0266, 0.6327, 0.8413], ["O", 0.2363, 0.7123, 0.4162], ["O", 0.9764, 0.6407, 0.7437], ["B", 0.7146, 0.7269, 0.8308], ["O", 0.713, 0.2902, 0.5044], ["B", 0.3339, 0.4486, 0.7062], ["B", 0.2502, 0.0597, 0.8385], ["B", 0.0076, 0.91, 0.5224], ["Zn", 0.8551, 0.9326, 0.7965], ["B", 0.8596, 0.2316, 0.7104], ["B", 0.1583, 0.197, 0.9535], ["B", 0.8253, 0.2561, 0.5186], ["B", 0.6536, 0.6162, 0.7166], ["O", 0.2661, 0.7833, 0.9315], ["O", 0.2222, 0.2582, 0.6495], ["O", 0.4049, 0.3462, 0.7836], ["O", 0.3013, 0.4338, 0.8965], ["O", 0.0921, 0.1404, 0.4667], ["O", 0.1816, 0.446, 0.6185], ["B", 0.1836, 0.7101, 0.4504], ["O", 0.8731, 0.0167, 0.6392], ["B", 0.5956, 0.6247, 0.4908]]}, "structure_after_r2scan": {"lattice_angstrom": [[10.88, 0.0, 0.0], [0.0, 10.88, 0.0], [0.0, 0.0, 36.129]], "sites_fractional": [["Si", 0.9845, 0.9827, 0.3724], ["Si", 0.2621, 0.2603, 0.3767], ["Si", 0.964, 0.4641, 0.3763], ["Si", 0.2767, 0.77, 0.3764], ["Si", 0.4807, 0.9759, 0.3757], ["Si", 0.7679, 0.2548, 0.3705], ["Si", 0.4722, 0.4628, 0.3781], ["Si", 0.7757, 0.7817, 0.3737], ["Si", 0.121, 0.3723, 0.3405], ["Si", 0.373, 0.1212, 0.3398], ["Si", 0.1295, 0.8703, 0.339], ["Si", 0.3778, 0.6189, 0.3415], ["Si", 0.6202, 0.3701, 0.3392], ["Si", 0.8806, 0.1219, 0.3344], ["Si", 0.6255, 0.8765, 0.3378], ["Si", 0.8715, 0.6209, 0.3403], ["Si", 0.0042, 0.251, 0.2998], ["Si", 0.2485, 0.9994, 0.301], ["Si", 0.0001, 0.7454, 0.3019], ["Si", 0.2475, 0.5002, 0.3025], ["Si", 0.4976, 0.2458, 0.3011], ["Si", 0.7478, 0.0001, 0.2996], ["Si", 0.5002, 0.7456, 0.3018], ["Si", 0.745, 0.4996, 0.3017], ["Si", 0.125, 0.125, 0.2635], ["Si", 0.375, 0.375, 0.2635], ["Si", 0.125, 0.625, 0.2635], ["Si", 0.375, 0.875, 0.2635], ["Si", 0.625, 0.125, 0.2635], ["Si", 0.875, 0.375, 0.2635], ["Si", 0.625, 0.625, 0.2635], ["Si", 0.875, 0.875, 0.2635], ["Si", 0.0, 0.0, 0.2259], ["Si", 0.25, 0.25, 0.2259], ["Si", 0.0, 0.5, 0.2259], ["Si", 0.25, 0.75, 0.2259], ["Si", 0.5, 0.0, 0.2259], ["Si", 0.75, 0.25, 0.2259], ["Si", 0.5, 0.5, 0.2259], ["Si", 0.75, 0.75, 0.2259], ["Si", 0.125, 0.375, 0.1882], ["Si", 0.375, 0.125, 0.1882], ["Si", 0.125, 0.875, 0.1882], ["Si", 0.375, 0.625, 0.1882], ["Si", 0.625, 0.375, 0.1882], ["Si", 0.875, 0.125, 0.1882], ["Si", 0.625, 0.875, 0.1882], ["Si", 0.875, 0.625, 0.1882], ["Si", 0.0, 0.25, 0.1506], ["Si", 0.25, 0.0, 0.1506], ["Si", 0.0, 0.75, 0.1506], ["Si", 0.25, 0.5, 0.1506], ["Si", 0.5, 0.25, 0.1506], ["Si", 0.75, 0.0, 0.1506], ["Si", 0.5, 0.75, 0.1506], ["Si", 0.75, 0.5, 0.1506], ["Si", 0.125, 0.125, 0.1129], ["Si", 0.375, 0.375, 0.1129], ["Si", 0.125, 0.625, 0.1129], ["Si", 0.375, 0.875, 0.1129], ["Si", 0.625, 0.125, 0.1129], ["Si", 0.875, 0.375, 0.1129], ["Si", 0.625, 0.625, 0.1129], ["Si", 0.875, 0.875, 0.1129], ["Si", 0.9972, 0.9992, 0.0756], ["Si", 0.2508, 0.2515, 0.0757], ["Si", 0.9981, 0.5024, 0.0769], ["Si", 0.2512, 0.7506, 0.0745], ["Si", 0.4956, 0.0054, 0.0748], ["Si", 0.7509, 0.2498, 0.0755], ["Si", 0.4971, 0.5039, 0.0737], ["Si", 0.7463, 0.7528, 0.0746], ["Si", 0.1253, 0.3787, 0.0405], ["Si", 0.3742, 0.135, 0.0359], ["Si", 0.1197, 0.875, 0.0385], ["Si", 0.3749, 0.6304, 0.0337], ["Si", 0.627, 0.3776, 0.0381], ["Si", 0.8761, 0.1234, 0.0373], ["Si", 0.6187, 0.8799, 0.0372], ["Si", 0.8742, 0.6253, 0.0387], ["Si", 0.9856, 0.272, 0.0037], ["Si", 0.2469, 0.0002, 0.003], ["Si", 0.0209, 0.7239, 0.002], ["Si", 0.2236, 0.5184, 0.0011], ["Si", 0.527, 0.238, 0.9993], ["Si", 0.7249, 0.0242, 0.0018], ["Si", 0.5098, 0.7521, 0.996], ["Si", 0.7796, 0.4737, 0.0027], ["O", 0.5388, 0.0296, 0.4145], ["O", 0.8884, 0.4784, 0.7174], ["O", 0.8527, 0.8364, 0.5918], ["O", 0.5008, 0.3088, 0.9594], ["O", 0.2127, 0.0571, 0.7274], ["O", 0.3783, 0.8739, 0.389], ["B", 0.4375, 0.2652, 0.8233], ["B", 0.8751, 0.1115, 0.646], ["Zn", 0.6401, 0.547, 0.8832], ["O", 0.4766, 0.7938, 0.9524], ["O", 0.7925, 0.6666, 0.7343], ["B", 0.3997, 0.7982, 0.6652], ["O", 0.1847, 0.645, 0.8847], ["O", 0.7524, 0.7194, 0.5457], ["O", 0.0464, 0.6914, 0.4545], ["O", 0.1183, 0.6182, 0.9889], ["O", 0.5819, 0.6967, 0.7215], ["Zn", 0.3275, 0.8435, 0.8013], ["B", 0.7763, 0.4306, 0.7076], ["O", 0.0167, 0.522, 0.4152], ["O", 0.9261, 0.165, 0.8438], ["B", 0.5588, 0.451, 0.4501], ["O", 0.8774, 0.3664, 0.9932], ["O", 0.3129, 0.1032, 0.6292], ["O", 0.6636, 0.6904, 0.473], ["Zn", 0.5963, 0.9654, 0.8277], ["O", 0.3316, 0.8949, 0.9846], ["B", 0.4028, 0.9802, 0.887], ["O", 0.3674, 0.9605, 0.9219], ["O", 0.845, 0.249, 0.5552], ["B", 0.7299, 0.1818, 0.8996], ["O", 0.7009, 0.827, 0.8096], ["O", 0.5866, 0.7321, 0.5896], ["O", 0.2639, 0.4758, 0.5601], ["Zn", 0.1235, 0.9655, 0.7629], ["O", 0.6129, 0.6828, 0.8513], ["B", 0.3569, 0.8588, 0.9473], ["O", 0.3924, 0.1577, 0.7541], ["O", 0.5165, 0.9379, 0.8744], ["B", 0.2874, 0.2259, 0.6269], ["B", 0.3897, 0.6347, 0.8484], ["B", 0.1132, 0.1251, 0.4296], ["B", 0.0054, 0.102, 0.4914], ["O", 0.4188, 0.511, 0.8501], ["O", 0.8142, 0.6515, 0.8321], ["O", 0.9559, 0.7803, 0.9651], ["O", 0.6762, 0.673, 0.9213], ["B", 0.9683, 0.6106, 0.4378], ["O", 0.5485, 0.5081, 0.4835], ["B", 0.6818, 0.6193, 0.955], ["B", 0.0632, 0.6606, 0.8786], ["B", 0.3973, 0.4124, 0.8731], ["O", 0.8708, 0.2004, 0.6189], ["O", 0.9562, 0.7667, 0.7951], ["B", 0.4595, 0.6701, 0.717], ["B", 0.3238, 0.0915, 0.7211], ["O", 0.8946, 0.2221, 0.7424], ["O", 0.2759, 0.2826, 0.593], ["O", 0.3259, 0.0415, 0.863], ["O", 0.4015, 0.6117, 0.5882], ["B", 0.3107, 0.5939, 0.5629], ["O", 0.341, 0.3541, 0.7302], ["O", 0.4618, 0.9651, 0.7834], ["O", 0.8821, 0.8812, 0.3863], ["O", 0.1753, 0.0744, 0.9702], ["O", 0.5996, 0.3328, 0.449], ["O", 0.9928, 0.9992, 0.5127], ["B", 0.2802, 0.3718, 0.9346], ["O", 0.3677, 0.6906, 0.8167], ["B", 0.8017, 0.1444, 0.8407], ["O", 0.8635, 0.3572, 0.3884], ["O", 0.673, 0.5032, 0.7083], ["O", 0.0478, 0.2451, 0.9631], ["B", 0.6315, 0.705, 0.5549], ["B", 0.036, 0.1633, 0.8263], ["O", 0.4309, 0.2971, 0.8585], ["B", 0.2518, 0.4183, 0.6565], ["O", 0.8231, 0.0439, 0.575], ["O", 0.7946, 0.0749, 0.9055], ["Zn", 0.5523, 0.7841, 0.9014], ["O", 0.2469, 0.6957, 0.4787], ["O", 0.5269, 0.5107, 0.4182], ["O", 0.2128, 0.9717, 0.8115], ["O", 0.3954, 0.0834, 0.6908], ["O", 0.9814, 0.6967, 0.9045], ["O", 0.3875, 0.7594, 0.7011], ["O", 0.7261, 0.2161, 0.863], ["O", 0.3655, 0.3622, 0.3898], ["O", 0.7528, 0.0586, 0.8179], ["B", 0.2773, 0.7054, 0.9029], ["O", 0.5545, 0.6584, 0.5289], ["B", 0.9307, 0.6841, 0.8238], ["B", 0.3521, 0.0309, 0.6581], ["B", 0.9441, 0.7877, 0.9279], ["O", 0.6235, 0.6563, 0.9866], ["O", 0.7781, 0.9665, 0.9633], ["B", 0.8209, 0.9795, 0.9284], ["O", 0.8457, 0.6148, 0.4454], ["O", 0.9175, 0.192, 0.4947], ["O", 0.2644, 0.6909, 0.5441], ["O", 0.146, 0.7922, 0.7609], ["O", 0.9473, 0.7992, 0.5334], ["O", 0.9474, 0.0147, 0.7609], ["B", 0.8476, 0.9555, 0.6013], ["B", 0.0438, 0.7311, 0.7666], ["O", 0.5608, 0.4189, 0.9054], ["O", 0.416, 0.5602, 0.7304], ["O", 0.1405, 0.1415, 0.8465], ["O", 0.1494, 0.8472, 0.5148], ["B", 0.2516, 0.4073, 0.5914], ["O", 0.2009, 0.1991, 0.4141], ["B", 0.8501, 0.7879, 0.5566], ["O", 0.6483, 0.1305, 0.4623], ["O", 0.2721, 0.4953, 0.6855], ["B", 0.7407, 0.683, 0.4436], ["O", 0.4552, 0.7206, 0.6411], ["O", 0.4909, 0.1539, 0.8129], ["B", 0.3739, 0.2902, 0.7598], ["O", 0.0387, 0.0499, 0.4093], ["O", 0.3552, 0.9081, 0.6524], ["B", 0.2172, 0.741, 0.5129], ["O", 0.8904, 0.8888, 0.912], ["O", 0.7076, 0.7446, 0.4125], ["B", 0.4486, 0.0856, 0.7836], ["B", 0.8461, 0.1658, 0.5827], ["B", 0.6588, 0.2512, 0.472], ["O", 0.7071, 0.1617, 0.4006], ["O", 0.7521, 0.5164, 0.9595], ["B", 0.6297, 0.1071, 0.4252], ["B", 0.5802, 0.3271, 0.9297], ["B", 0.8969, 0.5937, 0.7327], ["O", 0.7674, 0.3111, 0.6971], ["O", 0.3889, 0.6984, 0.8837], ["O", 0.2704, 0.4522, 0.9634], ["O", 0.6187, 0.1229, 0.9906], ["O", 0.0419, 0.186, 0.7888], ["O", 0.2485, 0.2501, 0.9376], ["B", 0.9578, 0.14, 0.7634], ["O", 0.8908, 0.1373, 0.6825], ["O", 0.6755, 0.2438, 0.9271], ["B", 0.4785, 0.6923, 0.6049], ["O", 0.0275, 0.6375, 0.8426], ["O", 0.2178, 0.7128, 0.414], ["O", 0.0067, 0.6306, 0.746], ["B", 0.7063, 0.7217, 0.8299], ["O", 0.7235, 0.2858, 0.5026], ["B", 0.3412, 0.4726, 0.7162], ["B", 0.2261, 0.0504, 0.8407], ["B", 0.0312, 0.882, 0.5201], ["Zn", 0.8381, 0.9208, 0.7914], ["B", 0.8523, 0.2233, 0.7069], ["B", 0.1589, 0.1901, 0.9568], ["B", 0.8284, 0.2365, 0.5174], ["B", 0.6816, 0.622, 0.7215], ["O", 0.2638, 0.7723, 0.9334], ["O", 0.275, 0.2941, 0.6588], ["O", 0.3878, 0.3329, 0.7943], ["O", 0.3173, 0.4206, 0.9018], ["O", 0.0998, 0.1223, 0.4672], ["O", 0.2177, 0.4682, 0.6234], ["B", 0.1716, 0.7005, 0.4484], ["O", 0.8685, 0.9894, 0.6372], ["B", 0.5904, 0.6199, 0.4943]]}, "definitions": "The barrier for holes is the channel's valence edge less the insulator's, and that for electrons is the insulator's conduction edge less the channel's. By our own rule, the glass's valence edge passes over one filled level for every 20 anions, which in oxides usually puts it 0.2 to 0.7 eV under the highest, and with nitrogen can put it further. Its conduction edge passes over up to as many empty levels that are spread over fewer than ten atoms.", "run_times": ["r²SCAN and HSE06 on the channel's crystal in our DFT code (8 atoms): 26 s on 16 vCPUs (Intel Xeon).", "melt, quench and vibrations of the glass with PET-MAD, 6 runs (130 atoms): 3,396 to 3,554 s each on 4 vCPUs (AMD EPYC).", "r²SCAN relaxation of the glass in our DFT code, 6 runs (130 atoms): 286 to 789 s each on 16 vCPUs (AMD EPYC).", "levels of the glass in our DFT code, once with HSE06 and twice with dielectric-dependent PBE0, 6 runs (130 atoms): 367 to 779 s each on 16 vCPUs (AMD EPYC, Intel Xeon).", "melt and quench of the insulator on the channel with PET-MAD, 10 runs (251 atoms): 706 to 3,174 s each on 16 vCPUs (AMD EPYC, Intel Xeon).", "r²SCAN relaxation of the stack in our DFT code, 10 runs (251 atoms): 131 to 275 s each on 16 vCPUs (AMD EPYC, Intel Xeon)."]}